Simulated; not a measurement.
{"formula": "Ni4B3", "space_group": "Pnma", "property": "Bader charges", "method": {"name": "r²SCAN, with Bader's analysis of the density", "program": "our DFT code", "known_error": "In our tests on over 100 crystals, our DFT code's and VASP's mean charges of an element differed by 0.01 e in the median, and by about 0.3 e at most, in perchlorates, where our DFT code's match a calculation with all the electrons."}, "notes": ["Sites are numbered by element in the order of the structure's list, and are given only where an element's atoms differ by 0.05 e or more.", "A Bader charge is not an oxidation state: in a salt it's usually smaller, and in an alloy it also counts how the atoms share the space.", "Our own script averages the atoms' charges, and gives any maximum of the density on a bond between two like atoms of a non-metal or metalloid to those atoms.", "Electrons between the atoms, as in an electride, count as an atom's unless the density has a maximum there."], "structure": {"cell": {"a": 11.835, "b": 2.981, "c": 6.512}, "sites": [["Ni", "4c", 0.0503, 0.25, 0.251], ["Ni", "4c", 0.1231, 0.25, 0.6694], ["Ni", "4c", 0.2995, 0.25, 0.8817], ["Ni", "4c", 0.3515, 0.25, 0.4927], ["B", "4c", 0.0253, 0.25, 0.9371], ["B", "4c", 0.2426, 0.25, 0.185], ["B", "4c", 0.4604, 0.25, 0.9782]], "relaxed_in": "r²SCAN", "starting_structure": "a measured one from the Crystallography Open Database"}, "values": {"mean_charges_e": {"Ni": 0.18, "B": -0.23}, "charges_of_unlike_sites_e": {"Ni1": 0.25, "Ni2": 0.23, "Ni3": -0.03, "Ni4": 0.26}, "mean_basin_volumes_Å3": {"Ni": 9.2, "B": 6.9}}, "ground_state": {"method": "r²SCAN", "program": "our DFT code", "energy_above_hull_meV_per_atom": 0, "magnetic_order": "none"}, "run_times": {"this_property": ["Our DFT code, r²SCAN single point with Bader charges (28 atoms, 360 k-points): 47 s on 16 vCPUs (AMD EPYC)."]}}